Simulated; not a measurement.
{"formula": "AlTi4S8", "space_group": "R-3m", "property": "relaxed structure and formation energy", "method": {"name": "r²SCAN", "program": "dft", "known_error": "On compounds other than oxides and halides in our tests, it missed measured formation enthalpies by 0.06 eV per atom and volumes by 1.6% on average. Its competing phases and elements may have used any of our builds. Put on one zero, their energies agreed within 0.13 meV per atom in nine of ten, but about one magnetic run in fifty ended in another state."}, "notes": ["A learned potential took the relaxation's first steps, and DFT finished it. No distortion of lower symmetry was looked for, except any that an order of spins or orbitals brings, so the crystal may be unstable against one.", "The hull is built from a list of measured and predicted phases of these elements, in the same method. Most of those were relaxed by a learned potential and then loosely by DFT, which in a few left the potential's cell as it was.", "In our tests the cohesive energies of 22 transition metals missed by 0.4 eV per atom on average, and a compound carries its elements' errors in proportion.", "The states at the Fermi level are averaged over about 0.1 eV.", "A label such as Ti1 counts that element's sites, in the structure's order.", "The formation energy is relative to fcc Al, ω-Ti (lower in r²SCAN than its usual form) and orthorhombic S₈.", "Without a U, r²SCAN can turn an insulating sulfide or selenide with moments into a metal, as r²SCAN did GaV₄S₈ in our tests, though most such metals had no gap in HSE06 either."], "caution": "Some of these results are doubtful; see the notes after them.", "values": {"formation_energy_eV_per_atom": -1.468, "energy_above_hull_meV_per_atom": 68, "cohesive_energy_eV_per_atom": 5.0, "band_gap_eV": 0.0, "states_at_fermi_level_per_eV_per_atom": 0.31, "unenhanced_sommerfeld_coefficient_mJ_per_K2_per_mol_of_atoms": 0.72, "density_g_per_cm3": 3.3, "volume_Å3_per_atom": 18.36, "magnetic_order": "antiferromagnetic", "kind_of_order_is_decided_in_this_method": true, "net_moment_μB_per_formula_unit": 0.0, "dimensions_of_bonding": 3, "is_polar": false, "nearest_neighbours_Å": {"Ti–S": 2.41, "Al–S": 2.44}, "neighbours": {"Al": "6 S at 2.44 Å [AlS₆ octahedron, angles 86 to 94°]", "Ti1": "6 S at 2.49 Å [TiS₆ octahedron]", "Ti2": "6 S (2 at 2.41 and 4 at 2.44 Å) [TiS₆ octahedron, angles 86 to 94°]", "S1": "3 Ti at 2.41 Å", "S2": "1 Al at 2.44 Å and 3 Ti (2 at 2.44 and 1 at 2.49 Å)"}, "shortest_distances_of_other_pairs_Å": {"Ti–Ti": 3.4, "Al–Ti": 3.57}, "lowest_mixture_of_other_formulas": [{"formula": "Ti7S12", "space_group": "P-1", "share_of_atoms": 0.487, "formation_energy_eV_per_atom": -1.574, "structure_is_from": "the Materials Project"}, {"formula": "Ti2S3", "space_group": "Cc", "share_of_atoms": 0.321, "formation_energy_eV_per_atom": -1.641, "structure_is_by_analogy": true}, {"formula": "Al2S3", "space_group": "I4_1/amd", "share_of_atoms": 0.192, "formation_energy_eV_per_atom": -1.244, "structure_is_from": "the Materials Project"}], "energy_above_that_mixture_meV_per_atom": 64}, "structure": {"cell": {"a": 6.803, "c": 17.869}, "sites": [["Al", "3a", 0, 0, 0], ["Ti", "3b", 0, 0, 0.5], ["Ti", "9d", 0.5, 0, 0.5], ["S", "6c", 0, 0, 0.2452], ["S", "18h", 0.163, 0.837, 0.0838]], "relaxed_in": "r²SCAN", "before_relaxation": {"source": "a calculated one from the Alexandria database", "space_group": "R-3m", "cell": {"a": 6.772, "c": 18.176}, "sites": [["Al", "3a", 0, 0, 0], ["Ti", "3b", 0, 0, 0.5], ["Ti", "9d", 0.5, 0, 0.5], ["S", "6c", 0, 0, 0.2449], ["S", "18h", 0.1639, 0.8361, 0.0843]]}}, "notes_on_the_results": {"notes": ["Through its 6 S, Al shares edges with 6 Ti, and corners with 6 Ti. Through its 6 S, Ti1 shares edges with 6 Ti, and corners with 6 Al. Through its 6 S, Ti2 shares edges with 2 Al and 6 Ti.", "The crystal lies 68 meV per atom above another structure of this formula, one built by analogy with a form of GaTi₄S₈, in space group F-43m. That structure has a formation energy of −1.536 eV per atom and 19.2 Å³ per atom, and is listed with 13 atoms in its primitive cell. On its own mesh of k-points, that structure's gap is zero in r²SCAN (a full calculation may find another magnetic order, and a gap that differs by about 1 eV).", "Only some starts reach its moments, and DFT often gives such a metal moments that the real one lacks, so this one's may not be real."]}, "run_times": {"relaxation_and_ground_state": ["The learned potential PET-MAD, first guess at the structure, which DFT may not use (13 atoms): 12 s on 4 vCPUs (AMD EPYC).", "r²SCAN single point, 8 runs (13 atoms): from 12 s to 34 s (both of those: 50 k-points, spin-polarised) on 4 vCPUs (Intel Xeon), summing to 3.0 min.", "r²SCAN single point, 9 runs (spin-polarised): from 11 s (26 atoms, 100 k-points, light settings) to 96 s (26 atoms, 216 k-points) on 16 vCPUs, summing to 4.1 min.", "r²SCAN relaxation, 5 runs (spin-polarised): from 12 s (13 atoms, 196 k-points, 6 steps) to 26 s (26 atoms, 90 k-points, 5 steps) on 16 vCPUs, summing to 99 s.", "r²SCAN single point with band energies (26 atoms, 216 k-points, bands at 162 k-points, spin-polarised): 1.9 min on 16 vCPUs (Intel Xeon).", "Together these used 2.2 vCPU-hours."]}}